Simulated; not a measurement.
{"material": "NiAs on ZnTe(001)", "family": "semiconductors under one contact", "design": {"semiconductor": "ZnTe", "face": "(001)", "contact": "NiAs"}, "name": "NiAs on ZnTe(001)", "semiconductor": "ZnTe", "semiconductor_face": "(001)", "contact": "NiAs", "contact_structure": "NiAs type", "contact_space_group": "P6_3/mmc", "spin": "none, so any magnetic order is left out", "terminating_element": null, "segregated_element": null, "method": "Periodic cells of alternating semiconductor and contact, each with two interfaces and its own orientation of the contact, which takes the strain. The learned potential PET-MAD chose each cell's endings and arrangement. Our DFT code then relaxed all but the semiconductor's middle in r²SCAN (PAW, 480 eV). A barrier joins r²SCAN's Fermi level to the bulk's HSE06 band edges through the electrostatic potential in that middle, with spin–orbit coupling in the valence edge. It and the interface energy are means of the cell's two interfaces. The interface energy is against the bulk semiconductor and the strained contact, whose strain energy is the learned potential's, at the chemical potentials given, which are in the middle of any range that is left free, and against the pure element for any added atoms. That with no reservoir has each cell at the potentials that favour it least, of those that the two crystals allow. A relaxation has settled once its forces are under 0.12 eV/Å and the next step promises under 0.03 eV, or once they are under 0.35 eV/Å and two steps have gained under 0.03 eV.", "check_against_measurements": {"summary": "The calculated electron barriers were compared with 84 published values, for cleanly laid metals and a few silicides on 16 semiconductors, and their difference between two semiconductors under one contact was 0.42 eV off (root mean square), or 0.38 eV without two partly finished cases. Diamond, SiC, GaN and ZnO were then set aside, as their barriers had been 0.6 to 1.2 eV off in separate checks of changing the contact, and on the other eleven it was 0.30 eV off, against 0.58 eV for predicting none, with barriers that were 0.16 eV too low on average, and nearly 0.4 eV on ZnS, ZnTe and CdTe. The difference between two contacts on one III–V crystal was worse than predicting none, and so was that between two nitrides or other such compounds on Si or Ge. On Ge, counting a later comparison, six of the seven contacts that were calculated under 0.35 eV measure 0.49 to 0.60. The ordered alloys, InAs, GaSb, AlSb, AlP, BP, BAs, BeTe, CdSe, the polar faces of CdS, compound contacts on any of these but Si and Ge, hole barriers, interface energies and the effect of changing the face are unchecked.", "properties": {"electron barrier": {"bar": "missed, with an error in a change of 0.42 eV, against a bar of 0.40 and 1.50 for predicting no change, once two partly finished cases are counted", "least_change_taken_as_resolved": "0.45 eV"}}, "failed": {"a barrier's change between two contacts on one III–V crystal": "an error in a change of 0.22 eV, against a bar of 0.40 and 0.17 for predicting no change", "a barrier's change between two nitrides or other such compounds on Si or Ge": "an error in a change of 0.36 eV, against a bar of 0.40 and 0.26 for predicting no change"}}, "notes": ["with one cell, the barrier is that of the arrangement found, and another search could give a different one", "arsenic's chemical potential is against its layers as r²SCAN relaxed them, which lie much further apart than in grey arsenic", "every interface is clean and at 0 K; the search lets the outer 3 to 4 Å of each crystal mix, which for a reactive metal can take up most or all of the contact, as that may be only 11 Å thick", "the search is short and can miss the lowest arrangement, and the barriers have no image lowering or band bending", "the k-mesh is shifted to leave out the zone's centre, so states at a band's very edge aren't sampled; a negative barrier means that the Fermi level lies in the band, and its size is rough", "VASP supplied the band edges' small steps from the k-mesh to the true extrema, and the spin–orbit shift"], "caution": "Some of these results are doubtful; see the notes after them.", "electron_barrier_eV": 1.31, "hole_barrier_eV": 0.64, "hse06_band_gap_eV": 1.96, "interface_energy_J_per_m2": 0.89, "interface_energy_with_no_reservoir_J_per_m2": 1.13, "values_are": "means over the cells", "cells_without_a_result": 0, "barrier_standard_error_eV": 0.14, "barrier_standard_error_is": "from the 0.14 eV by which such a contact's cells usually scatter", "chemical_potentials_against_the_elements_eV": {"Zn": -0.57, "Te": -0.57, "Ni": -0.29, "As": -0.29}, "cells": [{"contact_face": "(0001)", "contact_strains_percent": [1.9, -2.0], "area_angstrom2": 56.1, "formula": "As30Ni30Te24Zn21", "electron_barrier_eV": 1.31, "hole_barrier_eV": 0.64, "interface_energy_J_per_m2": 0.89, "k_mesh": [6, 4, 1], "largest_force_eV_per_angstrom": 0.064, "relaxation_settled": true, "thickest_mixed_layer_angstrom": 0.0, "contact_atoms": 60, "contact_atoms_over_3.6_angstrom_from_the_semiconductors": 45, "structure_from_the_learned_potential": {"lattice_angstrom": [[4.324, 4.324, 0.0], [-8.647, 4.324, 0.0], [-1.613, 1.999, 39.27]], "species": ["Ni", "Ni", "Ni", "Ni", "Ni", "As", "As", "As", "As", "As", "Ni", "Ni", "Te", "Te", "Te", "Zn", "Zn", "Zn", "Te", "Te", "Te", "Zn", "Zn", "Zn", "Te", "Te", "Te", "Zn", "Zn", "Zn", "Te", "Te", "Te", "Zn", "Zn", "Zn", "Te", "Te", "Te", "Zn", "Zn", "Zn", "Te", "Te", "Te", "Zn", "Zn", "Zn", "Te", "Te", "Te", "Zn", "Zn", "Zn", "Te", "Te", "Te", "Ni", "Ni", "Ni", "As", "As", "As", "As", "As", "Ni", "Ni", "Ni", "Ni", "Ni", "As", "As", "As", "As", "As", "Ni", "Ni", "Ni", "Ni", "Ni", "As", "As", "As", "As", "As", "Ni", "Ni", "Ni", "Ni", "Ni", "As", "As", "As", "As", "As", "Ni", "Ni", "Ni", "Ni", "Ni", "As", "As", "As", "As", "As"], "cartesian_positions_angstrom": [[-2.835, 2.792, -13.886], [-1.893, 6.12, -13.884], [0.588, 3.701, -13.765], [-0.246, 0.143, -13.728], [-5.406, 5.31, -13.721], [-0.833, 2.177, -12.713], [-6.874, 3.851, -12.672], [2.557, 3.066, -12.634], [-3.413, 4.704, -12.556], [0.008, 5.644, -12.54], [-2.05, 6.275, -11.426], [-2.703, 2.52, -11.404], [2.138, 4.623, -10.055], [-6.45, 4.084, -9.914], [-2.093, 4.356, -9.776], [4.287, 4.344, -8.526], [-4.307, 4.343, -8.356], [0.149, 4.292, -8.373], [-4.357, 6.531, -6.899], [0.022, 2.132, -6.895], [0.009, 6.479, -6.866], [-2.162, 2.162, -5.35], [-2.162, 6.486, -5.35], [2.162, 2.162, -5.35], [-2.162, 4.324, -3.822], [-6.486, 4.324, -3.822], [2.162, 4.324, -3.822], [0.0, 0.0, -2.293], [0.0, 4.324, -2.293], [-4.324, 4.324, -2.293], [0.0, 2.162, -0.764], [0.0, 6.486, -0.764], [-4.324, 6.486, -0.764], [-2.162, 6.486, 0.764], [2.162, 2.162, 0.764], [-2.162, 2.162, 0.764], [-6.486, 4.324, 2.293], [2.162, 4.324, 2.293], [-2.162, 4.324, 2.293], [0.0, 4.324, 3.822], [-4.324, 4.324, 3.822], [0.0, 0.0, 3.822], [0.0, 6.486, 5.35], [-4.324, 6.486, 5.35], [0.0, 2.162, 5.35], [2.163, 2.122, 6.864], [-2.168, 2.195, 6.886], [-2.157, 6.49, 6.868], [2.203, 4.299, 8.348], [-2.229, 4.372, 8.439], [-6.486, 4.299, 8.443], [0.013, 4.256, 9.802], [-4.323, 8.548, 9.952], [-4.394, 4.427, 10.07], [-3.96, 2.1, 11.282], [-0.011, 2.137, 11.376], [-4.674, 6.569, 11.649], [-1.977, 2.194, 13.03], [1.816, 2.828, 13.024], [-0.932, 5.765, 13.248], [-0.394, 3.648, 14.063], [-2.995, 6.258, 14.103], [3.019, 4.477, 14.196], [-3.808, 2.774, 14.417], [-6.46, 5.374, 14.428], [-3.623, 8.178, 15.366], [-4.383, 4.82, 15.402], [-1.771, 2.132, 15.515], [1.485, 3.106, 15.502], [-0.9, 5.549, 15.618], [-5.063, 6.752, 16.643], [-5.924, 3.298, 16.66], [1.061, 5.032, 16.815], [0.176, 1.533, 16.739], [-2.439, 4.174, 16.737], [1.66, 2.977, 17.989], [-3.574, 8.21, 17.952], [-0.965, 5.649, 18.025], [-1.859, 2.186, 18.004], [-4.467, 4.734, 17.952], [-6.43, 5.331, 19.228], [-2.99, 6.219, 19.182], [-0.378, 3.609, 19.223], [3.08, 4.476, 19.229], [-3.849, 2.767, 19.268], [1.6, 3.023, 20.482], [-3.549, 8.217, 20.462], [-0.994, 5.607, 20.479], [-1.842, 2.14, 20.492], [-4.415, 4.777, 20.452], [-5.039, 6.762, 21.693], [-5.892, 3.291, 21.72], [1.031, 5.018, 21.733], [0.152, 1.578, 21.735], [-2.423, 4.144, 21.726], [1.619, 3.034, 22.987], [-3.613, 8.227, 22.94], [-0.939, 5.592, 22.962], [-1.838, 2.155, 22.995], [-4.434, 4.737, 22.918], [-6.444, 5.341, 24.184], [-2.968, 6.186, 24.124], [-0.376, 3.651, 24.292], [3.054, 4.468, 24.307], [-3.822, 2.755, 24.276]]}, "structure_relaxed_in_r2scan": {"lattice_angstrom": [[4.324, 4.324, 0.0], [-8.647, 4.324, 0.0], [-1.603, 1.987, 39.303]], "species": ["Ni", "Ni", "Ni", "Ni", "Ni", "As", "As", "As", "As", "As", "Ni", "Ni", "Te", "Te", "Te", "Zn", "Zn", "Zn", "Te", "Te", "Te", "Zn", "Zn", "Zn", "Te", "Te", "Te", "Zn", "Zn", "Zn", "Te", "Te", "Te", "Zn", "Zn", "Zn", "Te", "Te", "Te", "Zn", "Zn", "Zn", "Te", "Te", "Te", "Zn", "Zn", "Zn", "Te", "Te", "Te", "Zn", "Zn", "Zn", "Te", "Te", "Te", "Ni", "Ni", "Ni", "As", "As", "As", "As", "As", "Ni", "Ni", "Ni", "Ni", "Ni", "As", "As", "As", "As", "As", "Ni", "Ni", "Ni", "Ni", "Ni", "As", "As", "As", "As", "As", "Ni", "Ni", "Ni", "Ni", "Ni", "As", "As", "As", "As", "As", "Ni", "Ni", "Ni", "Ni", "Ni", "As", "As", "As", "As", "As"], "cartesian_positions_angstrom": [[-2.744, 2.819, -13.849], [-1.888, 6.032, -13.852], [0.575, 3.687, -13.782], [-0.232, 0.111, -13.758], [-5.384, 5.285, -13.764], [-0.784, 2.137, -12.64], [-6.854, 3.823, -12.696], [2.571, 3.028, -12.665], [-3.427, 4.682, -12.472], [0.019, 5.623, -12.507], [-2.012, 6.295, -11.406], [-2.696, 2.507, -11.38], [2.116, 4.624, -10.055], [-6.472, 4.151, -9.947], [-2.108, 4.362, -9.775], [4.271, 4.347, -8.532], [-4.33, 4.343, -8.366], [0.141, 4.305, -8.367], [-4.361, 6.536, -6.897], [0.023, 2.136, -6.891], [0.006, 6.488, -6.858], [-2.162, 2.162, -5.35], [-2.162, 6.486, -5.35], [2.162, 2.162, -5.35], [-2.162, 4.324, -3.822], [-6.486, 4.324, -3.822], [2.162, 4.324, -3.822], [0.0, 0.0, -2.293], [0.0, 4.324, -2.293], [-4.324, 4.324, -2.293], [0.0, 2.162, -0.764], [0.0, 6.486, -0.764], [-4.324, 6.486, -0.764], [-2.162, 6.486, 0.764], [2.162, 2.162, 0.764], [-2.162, 2.162, 0.764], [-6.486, 4.324, 2.293], [2.162, 4.324, 2.293], [-2.162, 4.324, 2.293], [0.0, 4.324, 3.822], [-4.324, 4.324, 3.822], [0.0, 0.0, 3.822], [0.0, 6.486, 5.35], [-4.324, 6.486, 5.35], [0.0, 2.162, 5.35], [2.164, 2.122, 6.867], [-2.168, 2.198, 6.894], [-2.158, 6.488, 6.871], [2.206, 4.297, 8.341], [-2.229, 4.378, 8.441], [-6.485, 4.299, 8.44], [0.02, 4.27, 9.805], [-4.322, 8.553, 9.954], [-4.399, 4.436, 10.084], [-3.96, 2.11, 11.287], [-0.005, 2.154, 11.369], [-4.676, 6.576, 11.654], [-1.98, 2.197, 13.0], [1.813, 2.838, 13.001], [-0.942, 5.772, 13.243], [-0.375, 3.66, 13.993], [-2.981, 6.268, 14.108], [3.03, 4.473, 14.161], [-3.797, 2.784, 14.381], [-6.428, 5.338, 14.356], [-3.615, 8.174, 15.371], [-4.369, 4.84, 15.413], [-1.742, 2.105, 15.482], [1.486, 3.057, 15.465], [-0.851, 5.52, 15.592], [-5.096, 6.752, 16.643], [-5.926, 3.29, 16.655], [1.074, 5.009, 16.797], [0.166, 1.534, 16.746], [-2.418, 4.164, 16.702], [1.642, 2.957, 17.998], [-3.576, 8.207, 17.949], [-0.968, 5.648, 18.005], [-1.889, 2.188, 17.994], [-4.452, 4.707, 17.943], [-6.421, 5.313, 19.232], [-3.0, 6.208, 19.151], [-0.375, 3.619, 19.225], [3.087, 4.467, 19.207], [-3.843, 2.756, 19.304], [1.587, 3.062, 20.497], [-3.563, 8.191, 20.48], [-1.036, 5.635, 20.476], [-1.834, 2.134, 20.488], [-4.422, 4.793, 20.466], [-5.066, 6.778, 21.715], [-5.914, 3.308, 21.753], [1.022, 5.04, 21.75], [0.138, 1.587, 21.707], [-2.432, 4.16, 21.752], [1.575, 3.0, 23.008], [-3.614, 8.293, 22.982], [-0.918, 5.616, 22.97], [-1.859, 2.168, 23.008], [-4.464, 4.773, 22.948], [-6.414, 5.3, 24.286], [-2.951, 6.178, 24.1], [-0.369, 3.653, 24.31], [3.058, 4.44, 24.296], [-3.808, 2.761, 24.342]]}}], "notes_on_the_results": {"notes": ["in cell 1 the two interfaces together are rich in the semiconductor's anions, as the search could choose among a face's endings and add atoms; a real contact with fewer to draw on could have another barrier", "the search could add or remove atoms at the chemical potentials given, as if from a reservoir, and the interface energy includes what that gained; had the two crystals been their only source, with pure elements left over, the same cells would give 1.13 J/m², or less if those elements reacted in turn", "the calculated gap is 0.2 to 0.4 eV narrower than the measured one"]}, "run_times": ["structure search with the learned potential PET-MAD (105 atoms): 896 s on 16 vCPUs (AMD EPYC).", "r²SCAN relaxation in our DFT code (105 atoms): 127 s on 16 vCPUs (AMD EPYC).", "r²SCAN single point in our DFT code (105 atoms): 1,247 s on 16 vCPUs (AMD EPYC)."]}